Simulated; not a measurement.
{"formula": "Ho3Mn3Ga2Si", "space_group": "P-62m", "property": "surface energy and work function", "of": {"face": "(1 1 -2 0)", "terminations": ["2 Mn, with Ga2Si at 0.81 Å beneath it as cut", "Mn, with 2 Ho at 0.15 Å beneath it as cut"]}, "method": {"name": "r²SCAN on a slab", "program": "our DFT code", "known_error": "In our r²SCAN tests on four faces of Fe and Ni, work functions were 0.25 to 1.0 eV too low, and Fe's mean surface energy matched measurement; other magnets' are untested."}, "notes": ["The slab was started in the crystal's magnetic order, and no other was tried at the face.", "The surface stress is rough: in our test on one face of a metal, it went from 0.8 to 1.9 N/m with the mesh and the thickness.", "The moments are sizes, for each element's outermost atoms, however deep those lie. Each is within a sphere whose radius is about 0.4 of its atom's shortest bond, so a change in that bond at the face changes the value by that alone.", "The slab's two sides differ, so its energy and stress are their means, and any pair of numbers is in the order of the terminations.", "The slab is bare and stoichiometric. A learned potential (PET-OMat) chose its cut and starting positions, from which r²SCAN relaxed it, with its middle held. A reconstruction may have been missed, and no other thickness was tried.", "The remaining notes are on the crystal's structure and ground state.", "A real form can lie above another if it is made at high pressure or temperature. DFT can also misrank two forms, as r²SCAN puts rutile above anatase, and hcp Co above bcc.", "Ho is calculated as trivalent, with its 4f electrons held in the core, so their moment and levels are left out. Its PAW file is pslibrary's, regenerated with an added f projector that was set by agreement with VASP.", "r²SCAN can give a metal moments that are too large, or that the real one lacks, and can choose the wrong order.", "r²SCAN's large moments on Mn made several metals' volumes over 5% too large in our tests."], "caution": "The crystal's structure or ground state is in some doubt; see the notes after the results.", "structure": {"cell": {"a": 7.047, "c": 4.115}, "sites": [["Ho", "3f", 0.4166, 0, 0], ["Mn", "3g", 0.7693, 0, 0.5], ["Ga", "2d", "1/3", "2/3", 0.5], ["Si", "1a", 0, 0, 0]], "relaxed_in": "r²SCAN", "starting_structure": "a calculated one from the Materials Project", "slab": {"atoms": 36, "thickness_A": 14.1, "surface_cell": {"a": 4.12, "b": 12.16, "gamma": 90.0}}}, "values": {"mean_surface_energy_J_per_m2": 1.47, "work_function_eV": [3.96, 2.98], "mean_tensile_surface_stress_averaged_over_directions_N_per_m": 0.8, "outer_atoms_move_out_from_slab_middle_A": [{"Mn": -0.2}, {"Mn": -0.17}], "moment_within_spheres_of_topmost_atoms_μB": [{"Mn": 4.0}, {"Mn": 3.97}], "their_moment_within_spheres_in_the_crystal_μB": [{"Mn": 3.83}, {"Mn": 3.8}]}, "ground_state": {"method": "r²SCAN", "program": "our DFT code", "energy_above_hull_meV_per_atom": 26, "magnetic_order_without_4f_moments": "antiferromagnetic"}, "notes_on_the_results": {"notes": ["The cut breaks 20.0 Ho–Mn (3.21 to 3.30 Å), 8.0 Ho–Ga (2.94 to 2.96 Å), 8.0 Ho–Ho (3.61 to 3.71 Å), 8.0 Mn–Ga (2.76 to 2.82 Å) and 2.0 Ho–Si (2.95 Å) bonds per nm², for the two new faces together.", "The remaining notes are on the crystal's structure and ground state.", "The crystal lies 26 meV per atom above another structure of this formula, one from the Materials Project in space group P-6.", "A non-collinear magnetic order, of which none was calculated, is likely to be lower.", "In its magnetic order, a distortion strains the crystal by up to 0.6% and shifts atoms by up to 0.03 Å, which is averaged out in the structure that is given."]}, "run_times": {"this_property": ["The learned potential PET-OMat, first guess at the structure, which DFT may not use (18 atoms): 17 s on 4 vCPUs (AMD EPYC).", "The learned potential PET-OMat, screening and relaxations of candidate slabs, 4 runs: from 28 s (at most 96 atoms, 1 face) to 4.0 min (at most 116 atoms, 2 faces) on 16 vCPUs (AMD EPYC), summing to 8.5 min.", "Our DFT code, r²SCAN relaxation in a fixed cell, 4 runs (spin-polarised, cell with vacuum): from 94 s (18 atoms, 54 k-points, 6 steps) to 8.1 min (54 atoms, 18 k-points, 6 steps) on 16 vCPUs, summing to 16 min.", "Our DFT code, r²SCAN single point, 8 runs (spin-polarised): from 1.9 min (18 atoms, 640 k-points) to 9.6 min (36 atoms, 56 k-points, cell with vacuum) on 16 vCPUs, summing to 39 min.", "Together these used 17 vCPU-hours.", "These runs were for 4 cuts of its faces together."]}}